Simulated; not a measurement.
{"formula": "Cs3NaZn2Cl8", "space_group": "P-3m1", "property": "refractive index and optical absorption", "method": {"name": "r²SCAN+rVV10 by independent particles, moved to HSE06's gap, without excitons, local fields, phonons or spin–orbit coupling", "program": "dft", "known_error": "In our tests on 54 crystals with direct gaps over 1.2 eV, it missed the refractive index measured below the gap by 3% on average, while Abbe numbers were about a quarter too high, and absorption near the edge was often only half the measured."}, "notes": ["The onsets rest on HSE06's gap, which is too narrow in such halides, and leave out excitons, which lower a real edge and so take back part of that error. In our tests on five, that gap lay from 1.5 eV under the measured edge of absorption to 0.3 above it.", "The remaining notes are on the crystal's structure and ground state.", "The gap of a halide in r²SCAN+rVV10 is typically 25 to 35% too narrow, by our tests."], "structure": {"cell": {"a": 7.221, "c": 9.43}, "sites": [["Cs", "1a", 0, 0, 0], ["Cs", "2d", "1/3", "2/3", 0.368], ["Na", "1b", 0, 0, 0.5], ["Zn", "2d", "1/3", "2/3", 0.7844], ["Cl", "2d", "1/3", "2/3", 0.0176], ["Cl", "6i", 0.1672, 0.8328, 0.6852]], "relaxed_in": "r²SCAN+rVV10", "starting_structure": "a calculated one from the Alexandria database"}, "values": {"refractive_index_at_long_wavelengths": 1.64, "electronic_permittivity": 2.71, "refractive_index_at_589_nm": 1.66, "refractive_index_at_589_nm_by_polarisation": {"across c": 1.66, "along c": 1.68}, "birefringence_at_long_wavelengths": 0.024, "birefringence_at_589_nm": 0.026, "abbe_number": 48, "onset_of_direct_absorption_at_1_per_μm_eV": 6.14, "onset_above_band_gap_eV": 0.02, "onset_of_direct_absorption_at_10_per_μm_eV": 6.84, "direct_absorption_at_589_nm_per_μm": 0, "efficiency_of_an_ideal_solar_cell_0.5_μm_thick_by_direct_absorption_percent": 0.0}, "ground_state": {"method": "r²SCAN+rVV10", "program": "dft", "energy_above_hull_meV_per_atom": 9, "magnetic_order": "none"}, "notes_on_the_results": {"notes": ["Every transition is moved up by 0.84 eV, which makes the least direct gap 6.11 eV, as in HSE06. That is also its band gap.", "The transition across r²SCAN+rVV10's least direct gap, at Γ, is allowed: its Kane energy 2|p|²/m is 4.21 eV, as a mean over polarisations (6.3 across c and 0.00 along c). That is summed over the 2 transitions within about 0.03 eV of the lowest.", "Some polarisation reaches 1 per μm at 6.12 eV, and at 6.42 eV all of them do, a spread of 0.30 eV. By axis, it is first reached at 6.12 eV across c and 6.42 eV along c.", "Up to 13 eV, the mean ε₂, smoothed by 0.1 eV, has peaks of 1.8 at 7.8 eV, 3.8 at 9.2 eV, 3.7 at 10.1 eV and 3.4 at 11.9 eV."]}, "run_times": {"this_property": ["HSE06 single point with band energies (14 atoms, 18 k-points, bands at 2 k-points): 17 s on 16 vCPUs (AMD EPYC).", "r²SCAN+rVV10 single point with independent-particle optics (14 atoms, 48 k-points, 133 bands, k·p interpolation between the k-points): 64 s on 4 vCPUs (Intel Xeon).", "r²SCAN+rVV10 single point with independent-particle optics (14 atoms, 48 k-points, 1 k-point for the optics, 41 empty bands): 40 s on 4 vCPUs (Intel Xeon).", "Together these used 11 vCPU-minutes."]}}